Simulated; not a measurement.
{"material": "amorphous Si₆₆Y₂₃P₁₁ oxide", "nominal_atomic_percent": {"O": 65.99, "P": 3.74, "Si": 22.45, "Y": 7.82}, "how_its_cells_were_made": "The learned potential PET-MAD-S 1.6 cooled 6 melts of about 101 atoms (starting temperature 3900 to 4300 K) at 85 to 95 K/ps, with its pressure corrected to DFT's, to 45% of their starting temperature, and then to 300 K in a few ps. VASP, in r²SCAN+rVV10 without spin, then relaxed each glass's atoms and volume at 0 K. Springs kept the hot anions from pairing. So fast a quench leaves more disorder than a real glass has, and the composition may really crystallise or unmix.", "cell": "Number 6 of 6. One cell's values scatter about the glass's.", "atoms_in_the_cell": {"O": 66, "P": 4, "Si": 22, "Y": 8}, "structure": {"method": "A learned potential's quench, last relaxed in r²SCAN+rVV10 by our DFT code.", "cubic_cell_side_angstrom": 11.315, "positions_angstrom": {"O": [[4.34, 9.17, 7.84], [3.01, 6.97, 8.8], [10.29, 10.12, 0.45], [4.28, 4.34, 11.27], [2.68, 11.05, 6.45], [0.4, 9.91, 6.19], [10.59, 6.16, 8.97], [2.99, 2.42, 1.18], [3.74, 4.33, 8.5], [5.66, 11.05, 2.39], [3.84, 8.7, 1.38], [3.19, 3.62, 6.06], [10.51, 8.01, 1.95], [2.7, 11.06, 0.61], [0.5, 10.16, 2.74], [6.71, 5.23, 0.56], [0.89, 2.8, 3.32], [8.91, 3.52, 7.13], [1.7, 9.12, 8.23], [8.94, 0.87, 7.39], [0.72, 6.84, 3.52], [6.94, 10.9, 8.14], [0.68, 1.33, 1.3], [1.31, 8.79, 0.66], [9.8, 6.02, 0.08], [3.33, 9.18, 10.25], [7.15, 5.53, 7.22], [7.98, 6.5, 9.54], [5.47, 11.0, 5.02], [5.47, 6.24, 9.09], [1.66, 4.28, 10.94], [10.76, 3.55, 1.36], [2.69, 5.8, 4.67], [7.72, 1.52, 9.49], [9.86, 7.79, 4.34], [2.8, 4.83, 2.04], [9.01, 5.59, 5.51], [7.45, 7.68, 2.34], [9.73, 8.38, 9.93], [2.49, 8.31, 4.39], [0.82, 0.19, 8.38], [11.2, 2.05, 6.77], [6.91, 4.0, 9.2], [5.25, 7.24, 3.32], [7.26, 7.41, 4.82], [9.14, 10.81, 9.43], [0.84, 6.92, 6.27], [6.34, 2.66, 0.05], [9.07, 7.99, 6.79], [5.36, 3.73, 2.27], [4.53, 1.85, 7.6], [2.02, 2.5, 8.17], [8.83, 3.46, 10.93], [7.81, 3.09, 2.99], [7.68, 9.59, 0.0], [7.02, 5.4, 3.31], [10.95, 2.37, 9.34], [7.68, 0.57, 3.71], [7.02, 3.73, 5.28], [2.71, 0.77, 3.1], [9.9, 5.75, 2.9], [5.5, 2.09, 3.96], [4.32, 6.04, 6.69], [4.83, 4.54, 4.4], [9.98, 1.6, 2.66], [9.32, 2.08, 5.04]], "P": [[11.25, 2.4, 2.21], [10.53, 7.06, 3.15], [6.74, 6.9, 3.43], [8.13, 0.34, 8.6]], "Si": [[8.0, 4.55, 6.25], [7.49, 2.94, 10.26], [6.29, 3.7, 3.76], [1.62, 7.05, 4.94], [9.13, 9.72, 10.69], [1.43, 10.48, 7.3], [8.77, 7.19, 5.47], [3.44, 2.98, 7.62], [4.11, 5.88, 8.32], [11.31, 9.38, 1.47], [6.91, 5.56, 8.82], [8.66, 1.83, 3.61], [6.02, 0.5, 3.76], [5.68, 4.03, 0.7], [2.27, 0.98, 1.55], [3.19, 8.59, 8.74], [2.78, 9.45, 0.4], [3.85, 5.03, 5.56], [9.61, 2.16, 6.6], [0.58, 1.8, 8.23], [9.49, 6.74, 10.01], [2.84, 4.02, 0.61]], "Y": [[8.61, 4.76, 1.46], [4.95, 11.1, 7.05], [10.99, 7.98, 7.69], [6.14, 9.27, 1.43], [10.95, 4.19, 10.4], [3.32, 2.98, 3.44], [3.26, 6.92, 2.6], [1.81, 10.42, 4.43]]}}, "density": {"method": "The volume that VASP's r²SCAN+rVV10 gave after the learned potential's quench.", "known_error": "It was 4% from the measured density (root mean square) in 45 oxide glasses and dense films.", "g_per_cm3": 2.88}, "thermal_conductivity": {"method": "Calculated by the harmonic theory of Allen and Feldman, in r²SCAN+rVV10 without spin, by our plane-wave PAW DFT code. That relaxed the cell's atoms again at its volume, to 0.003 eV/Å, and found its force constants by perturbation theory, at 500 eV and Γ. They were interpolated to 4×4×4 wavevectors, with the long-ranged forces of the Born charges. A mode's diffusivity sums its couplings to the others by the heat flux, and we gave that sum's delta function a Gaussian's standard deviation of 1.4 meV, which is four spacings of the lower half of the modes. The modes have Bose–Einstein statistics, and the structure is frozen at every temperature. Anharmonicity, the long free paths of sound waves, any electrons' heat and a film's interfaces are left out.", "known_error": "It usually reads low, and it failed its check on films. For about 55 bulk oxide glasses at room temperature, it gave a median 0.8 of the measured value, and 0.65 to 1.1 for eight in ten. About a quarter of those were measured as diffusivities, which we multiplied by our own heat capacities. For 19 oxide and nitride films the median was 0.8 too, but that range was 0.5 to 1.6, and it predicted the changes between one laboratory's films no better than assuming none. In–Zn and In–Ga–Zn oxides read 0.45 to 0.75, and no oxide of Hf or Zr could be checked. Other temperatures are nearly unchecked, and the cold values can be much lower still, as Si₃N₄'s was at 100 K.", "cautions": ["Some of these results are doubtful; see the notes after them."], "at_300_k_w_per_m_k": 0.712, "along_x_y_and_z_at_300_k_w_per_m_k": [0.789, 0.695, 0.651], "by_temperature_w_per_m_k": {"100 K": 0.39, "150 K": 0.515, "200 K": 0.601, "250 K": 0.664, "300 K": 0.712, "400 K": 0.779, "500 K": 0.822, "600 K": 0.851}, "notes_on_the_results": {"cautions": ["In this cell, some interpolated modes away from Γ are imaginary, and are left out."]}}, "dielectric_response": {"method": "Perturbation theory in r²SCAN+rVV10 by our DFT code, on a shifted 2×2×2 mesh, with the ions' part from the harmonic modes at Γ. One soft mode can dominate that part in a cell.", "known_error": "These weren't themselves checked against measurements. In 356 oxide cells both constants were a median 2% above those of a method in VASP, whose static constant erred by about 25% against measured oxides. That one was 1.6 to 1.8 times too high for five of nine films with much La or Zr, and only 0.4 to 0.6 of the four highest measured constants, those of Nb₂O₅, SrTa₂O₆, LaLuO₃ and a bismuth borate.", "electronic_dielectric_constant": 2.48, "static_dielectric_constant": 8.54, "mean_born_charges_e": {"O": -1.73, "P": 3.61, "Si": 3.25, "Y": 3.56}}, "run_times": ["r²SCAN+rVV10 relaxation, perturbation theory with a field and Allen–Feldman sums in our DFT code (100 atoms): 466 s on 16 vCPUs (AMD EPYC)."]}